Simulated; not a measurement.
{"formula": "Mg6Rh5Pd", "space_group": "Cmmm", "property": "electric field gradients and quadrupole couplings", "method": {"name": "r²SCAN", "program": "dft", "known_error": "In our tests on 74 crystals, 83 quadrupole couplings of various elements lay typically 10% from the measured ones, and within 25% four times in five, though small ones can be far off."}, "notes": ["The gradients are for atoms at rest. Vzz is the tensor's principal value of largest size. A coupling is the size of eQVzz/h, for the isotope's tabulated quadrupole moment Q (Stone, IAEA, INDC(NDS)-0833, 2021). A site's number counts its element's sites in the structure's order."], "caution": "Some of these results are doubtful; see the notes after them.", "structure": {"cell": {"a": 4.378, "b": 13.133, "c": 6.204}, "sites": [["Mg", "4k", 0, 0, 0.2471], ["Mg", "8n", 0, 0.3319, 0.2483], ["Rh", "2b", 0.5, 0, 0], ["Rh", "4i", 0, 0.166, 0], ["Rh", "4j", 0, 0.1663, 0.5], ["Pd", "2c", 0.5, 0, 0.5]], "relaxed_in": "r²SCAN", "starting_structure": "a calculated one from the Alexandria database"}, "values": {"sites": {"Mg1": {"Vzz_1e21_V_per_m2": 0.22, "asymmetry": 0.61, "Vzz_axis": "along a", "isotope": "25Mg", "quadrupole_coupling_size_MHz": 1.07, "highest_NQR_line_MHz": 0.303}, "Mg2": {"Vzz_1e21_V_per_m2": 0.18, "asymmetry": 0.23, "Vzz_axis": "along its bonds to Pd and Rh", "isotope": "25Mg", "quadrupole_coupling_size_MHz": 0.853, "highest_NQR_line_MHz": 0.253}, "Rh1": {"Vzz_1e21_V_per_m2": 2.22, "asymmetry": 0.2}, "Rh2": {"Vzz_1e21_V_per_m2": null}, "Rh3": {"Vzz_1e21_V_per_m2": -0.8, "asymmetry": 0.15}, "Pd": {"Vzz_1e21_V_per_m2": null}}}, "ground_state": {"method": "r²SCAN", "program": "dft", "energy_above_hull_meV_per_atom": 2, "magnetic_order": "none"}, "notes_on_the_results": {"notes": ["In 10²¹ V/m², Vzz comes out as −0.29 (asymmetry 0.90) at Rh2 and −0.7 (asymmetry 0.71) at Pd. That isn't given as a value, since it changes much with the k-points.", "At Mg1, a coarser mesh of k-points changes the gradient by 5%.", "At Rh1 and Rh3, a coarser mesh of k-points may change the gradient by up to a quarter, or by 0.04 × 10²¹ V/m² where it is small.", "Where the asymmetry is near 1, Vzz's sign and axis say little."]}, "run_times": {"this_property": ["r²SCAN single point with electric field gradients (12 atoms, 1,050 k-points): 16 s on 16 vCPUs (AMD EPYC).", "r²SCAN single point with electric field gradients (12 atoms, 480 k-points): 32 s on 4 vCPUs (AMD EPYC).", "Together these used 6.4 vCPU-minutes."]}}